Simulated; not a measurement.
{"material": "amorphous SiO₂/largely crystalline HfO₂ with an oxide layer of 75% Zr and 25% Ce", "family": "dipole layers between amorphous silica and largely crystalline hafnia", "design": {"dopant": "Ce", "codopant": "Zr", "share": 75}, "added_cations_1e14_per_cm2": {"Ce": 1.81, "Zr": 5.44}, "method": "Learned potentials made this structure. NEP89 quenched the two films, and PET-MAD relaxed them, and then, with every mass set to 25 u, melted the middle of the stack at 5000 K, held it at 3200 K for 4.5 ps, cooled it to 1400 K in 9 ps and then to 100 K, and relaxed it. r²SCAN at 500 eV (PAW, Γ point, dipole correction) then relaxed it for up to 12 steps, towards 0.12 eV/Å. Atoms tagged 0 stayed where the potentials put them, and those tagged 2 moved as one body. The undoped stacks' and crystalline oxides' values were calculated beforehand in the DFT code, with the same PAW files. A threshold shift is the vacuum step of a blank, which is the same stack with a layer of HfO₂, less this stack's.", "check_against_measurements": "This method missed its check: for six elements, differences between mean shifts were 0.32 V off, where 0.25 was allowed and predicting no change gives 0.44. That supports a large change's direction, and not its size. The other quantities are unchecked. No measured shift was compared for Ce. No measured shift was compared for Zr.", "limits": "There is no silicon channel, gate metal or fixed charge, and the layer was put at the interface by hand. The potentials have no explicit long-range electrostatics. PET-MAD's energies favour large dipoles more than r²SCAN's do, so it probably exaggerates differences between layers. The slab's free faces can set its gap. The melt's height is fixed by an assumed volume for each oxide, which the added thickness mostly repeats.", "note": "This is one small glass. Its step scatters from glass to glass by 0.6 to 1.2 V, depending on the layer, so only the mean of many is a prediction. A state's shares are as the DFT code divides it among the atoms, and another division would give other shares.", "zero_of_the_shifts": "The blank only adds HfO₂ to HfO₂, which should shift nothing, yet its vacuum step lies 0.26 ± 0.05 V from that of the stack with no layer, for an unknown cause. So the zero of these shifts is unsure by about that much, and those from the blank were mostly more negative than the measured ones.", "threshold_shift_of_all_cells_V": {"mean": -0.289, "standard_error": 0.06, "cells": 124, "mean_from_the_stack_with_no_layer": -0.02}, "r2SCAN": {"vacuum_step_hafnia_less_silica_eV": 0.363, "slab_gap_eV": 0.596, "highest_filled_state_shares": {"Si": 0.0, "O": 0.94, "Hf": 0.05, "Ce": 0.01, "Zr": 0.0}, "lowest_empty_state_shares": {"Si": 0.0, "O": 0.04, "Hf": 0.0, "Ce": 0.96, "Zr": 0.0}, "threshold_shift_V": -1.872, "largest_force_left_eV_per_angstrom": 0.077, "dopants": {"Ce": {"effective_coordination_number": 4.4, "oxygen_bond_angstrom": 2.185, "share_of_its_oxygens_on_Si": 0.2, "share_of_its_oxygens_on_Hf": 0.6}, "Zr": {"effective_coordination_number": 4.78, "oxygen_bond_angstrom": 2.035, "share_of_its_oxygens_on_Si": 0.43, "share_of_its_oxygens_on_Hf": 0.54}}, "Si_O_Si_bridges": 41, "oxygens_on_one_Si": 14, "O_O_bonds": 0}, "structure_from_the_learned_potentials": {"cell_angstrom": [10.5, 10.5, 30.0], "elements": "Si O O O O O O Si O Si O O Si O Si Si O O O O O O O Si O Si Si Si O Si O O Si O Si O O O Si Si O O O O O O Si Si O O O O O O Si Si O O O O O Si Si O O O O Si O Si O Si O Hf Hf O Hf Hf Hf O O Hf Hf O O Hf Hf O Hf O O O O O O O Hf O Hf Hf O O O Hf O O O O O O Hf O O Hf O O O Hf O O O Hf O O O Hf O Hf O O O O O O O Hf Hf O Hf Hf O O O O Ce O O O Zr O O O Zr Zr Zr O O O O O Ce O O O O Zr Zr O", "tags": "000101010101000101100110101010011100000101101001111000110010110010111110122221212221221211212122211112212211221111111222222112211121212112212111111111111111111111111111", "positions_angstrom": [[4.192, 7.309, 6.598], [10.113, 2.678, 7.274], [5.676, 0.878, 5.476], [6.349, 3.662, 19.111], [7.445, 2.252, 6.982], [5.137, 0.507, 15.649], [2.158, 2.069, 6.753], [5.455, 9.941, 11.242], [2.629, 6.923, 6.371], [2.221, 4.277, 15.272], [1.363, 6.406, 8.699], [2.038, 5.057, 10.899], [7.486, 5.762, 8.932], [6.693, 7.176, 8.819], [5.198, 10.013, 6.295], [8.121, 0.356, 10.114], [8.448, 8.192, 6.732], [7.623, 5.27, 10.465], [10.153, 8.741, 11.866], [10.499, 6.681, 6.331], [5.989, 3.708, 5.608], [2.304, 2.322, 11.3], [1.955, 7.657, 11.031], [3.377, 1.341, 7.548], [1.51, 10.344, 10.822], [1.363, 6.176, 7.071], [2.746, 0.884, 10.629], [5.959, 2.256, 6.358], [6.008, 9.227, 12.589], [1.162, 3.162, 7.434], [6.44, 9.789, 7.316], [6.097, 6.358, 12.318], [2.401, 6.399, 10.047], [10.444, 3.499, 10.934], [8.837, 1.728, 7.579], [5.156, 6.067, 6.239], [8.263, 9.516, 9.135], [6.666, 4.734, 7.978], [5.213, 7.354, 9.436], [7.572, 5.762, 12.046], [4.788, 8.552, 5.692], [5.883, 5.802, 16.383], [4.074, 6.293, 10.07], [4.737, 2.256, 7.458], [6.543, 0.421, 10.54], [1.644, 3.34, 8.99], [6.424, 5.077, 6.384], [6.985, 6.885, 15.847], [8.858, 0.78, 11.502], [4.524, 5.263, 18.593], [7.49, 8.146, 16.841], [8.926, 6.031, 8.249], [8.643, 1.626, 9.186], [3.774, 10.405, 6.964], [4.636, 4.981, 17.01], [9.638, 7.825, 13.155], [4.245, 7.67, 8.196], [7.83, 5.786, 5.884], [5.186, 8.683, 10.294], [1.404, 4.589, 6.748], [1.778, 9.251, 13.187], [1.23, 9.011, 11.687], [8.938, 6.659, 6.738], [8.978, 0.225, 6.966], [4.754, 3.331, 16.982], [2.813, 1.052, 9.046], [8.433, 7.051, 12.397], [1.507, 3.569, 10.566], [4.085, 0.327, 11.36], [5.61, 7.716, 13.154], [4.045, 7.567, 13.041], [8.029, 9.513, 7.524], [6.208, 6.966, 19.005], [9.603, 1.395, 24.097], [4.355, 9.228, 22.996], [0.856, 7.789, 24.521], [6.104, 1.393, 24.098], [0.818, 2.956, 19.231], [9.603, 6.644, 24.096], [4.341, 9.486, 20.798], [2.605, 8.111, 22.704], [7.853, 9.231, 22.999], [2.604, 6.641, 24.093], [4.356, 4.196, 20.888], [0.851, 5.348, 24.463], [0.854, 3.977, 22.995], [9.536, 5.444, 20.408], [7.849, 5.351, 24.47], [2.647, 0.367, 20.314], [0.789, 9.455, 20.798], [7.855, 2.543, 24.523], [10.35, 0.487, 15.576], [6.104, 2.863, 22.708], [2.563, 9.537, 18.82], [7.855, 7.792, 24.524], [4.353, 7.789, 24.522], [7.852, 3.981, 22.998], [0.895, 6.614, 20.597], [7.873, 8.053, 19.385], [6.064, 0.392, 20.396], [9.903, 1.551, 18.599], [2.604, 2.861, 22.702], [4.352, 2.54, 24.522], [4.456, 8.066, 19.271], [7.849, 0.102, 24.472], [9.592, 0.142, 22.512], [7.784, 1.39, 20.108], [2.589, 7.13, 18.732], [0.856, 2.539, 24.521], [2.599, 0.137, 22.511], [2.682, 5.616, 20.316], [4.34, 6.73, 20.758], [2.468, 4.076, 18.99], [4.359, 3.07, 19.161], [0.578, 8.539, 17.114], [4.567, 8.582, 17.203], [2.515, 0.004, 15.896], [0.854, 9.227, 22.995], [9.603, 8.116, 22.708], [6.099, 0.14, 22.512], [0.851, 0.098, 24.465], [4.354, 3.978, 22.995], [2.6, 5.387, 22.51], [7.893, 9.476, 20.91], [4.361, 1.544, 20.585], [6.104, 6.641, 24.097], [6.098, 5.39, 22.51], [6.152, 5.403, 20.362], [5.431, 1.128, 18.226], [9.684, 4.113, 18.809], [4.354, 0.098, 24.467], [0.932, 1.457, 20.585], [6.105, 8.114, 22.708], [2.747, 1.696, 18.492], [9.592, 5.391, 22.511], [6.13, 10.023, 17.022], [9.583, 0.341, 20.302], [9.604, 2.865, 22.708], [2.604, 1.392, 24.095], [2.586, 8.716, 16.778], [4.354, 5.347, 24.466], [9.525, 6.918, 18.915], [7.899, 4.252, 20.932], [0.756, 4.134, 20.886], [1.226, 0.841, 14.281], [8.102, 4.413, 12.841], [2.437, 4.887, 13.802], [9.434, 9.442, 18.827], [9.367, 9.402, 16.388], [6.234, 9.414, 19.025], [3.23, 5.119, 16.235], [8.371, 3.316, 16.124], [0.73, 8.106, 19.233], [9.104, 2.712, 12.043], [3.788, 1.535, 16.589], [6.255, 7.692, 14.634], [7.951, 0.297, 16.867], [7.86, 6.687, 20.814], [2.424, 7.443, 15.358], [9.258, 8.7, 14.463], [8.028, 2.606, 18.14], [2.556, 2.64, 15.284], [8.289, 6.072, 15.366], [0.67, 4.427, 15.74], [0.214, 6.672, 13.488], [2.269, 6.868, 13.568], [9.348, 4.419, 14.943], [10.07, 2.655, 13.67]]}, "structure_after_r2SCAN": {"cell_angstrom": [10.5, 10.5, 30.0], "elements": "Si O O O O O O Si O Si O O Si O Si Si O O O O O O O Si O Si Si Si O Si O O Si O Si O O O Si Si O O O O O O Si Si O O O O O O Si Si O O O O O Si Si O O O O Si O Si O Si O Hf Hf O Hf Hf Hf O O Hf Hf O O Hf Hf O Hf O O O O O O O Hf O Hf Hf O O O Hf O O O O O O Hf O O Hf O O O Hf O O O Hf O O O Hf O Hf O O O O O O O Hf Hf O Hf Hf O O O O Ce O O O Zr O O O Zr Zr Zr O O O O O Ce O O O O Zr Zr O", "tags": "000101010101000101100110101010011100000101101001111000110010110010111110122221212221221211212122211112212211221111111222222112211121212112212111111111111111111111111111", "positions_angstrom": [[4.192, 7.309, 6.598], [10.113, 2.678, 7.274], [5.676, 0.878, 5.476], [6.278, 2.955, 19.052], [7.445, 2.252, 6.982], [5.014, -0.157, 15.562], [2.158, 2.069, 6.753], [5.474, 9.875, 11.307], [2.629, 6.923, 6.371], [2.132, 3.768, 15.242], [1.363, 6.406, 8.699], [2.088, 5.053, 10.912], [7.486, 5.762, 8.932], [6.693, 7.176, 8.819], [5.198, 10.013, 6.295], [8.145, 0.324, 10.12], [8.448, 8.192, 6.732], [7.644, 5.209, 10.429], [10.226, 8.649, 11.875], [10.499, 6.681, 6.331], [5.989, 3.708, 5.608], [2.416, 2.323, 11.263], [2.021, 7.656, 10.962], [3.377, 1.341, 7.548], [1.554, 10.314, 10.835], [1.363, 6.176, 7.071], [2.786, 0.855, 10.638], [5.959, 2.256, 6.358], [5.947, 9.062, 12.635], [1.162, 3.162, 7.434], [6.44, 9.789, 7.316], [6.138, 6.241, 12.282], [2.434, 6.388, 10.02], [10.53, 3.449, 11.036], [8.837, 1.728, 7.579], [5.156, 6.067, 6.239], [8.263, 9.516, 9.135], [6.666, 4.734, 7.978], [5.213, 7.354, 9.436], [7.602, 5.617, 12.031], [4.788, 8.552, 5.692], [5.756, 5.288, 16.247], [4.105, 6.253, 10.035], [4.737, 2.256, 7.458], [6.601, 0.364, 10.66], [1.644, 3.34, 8.99], [6.424, 5.077, 6.384], [6.859, 6.407, 15.784], [8.984, 0.652, 11.452], [4.506, 4.602, 18.528], [7.44, 7.565, 16.839], [8.926, 6.031, 8.249], [8.643, 1.626, 9.186], [3.774, 10.405, 6.964], [4.582, 4.383, 16.939], [9.748, 7.635, 13.099], [4.245, 7.67, 8.196], [7.83, 5.786, 5.884], [5.197, 8.687, 10.276], [1.404, 4.589, 6.748], [1.84, 9.243, 13.178], [1.302, 8.956, 11.687], [8.938, 6.659, 6.738], [8.978, 0.225, 6.966], [4.72, 2.74, 16.857], [2.813, 1.052, 9.046], [8.519, 6.865, 12.385], [1.565, 3.543, 10.583], [4.125, 0.295, 11.369], [5.554, 7.528, 13.157], [4.0, 7.322, 12.954], [8.029, 9.513, 7.524], [6.191, 6.258, 18.945], [9.58, 0.604, 24.052], [4.332, 8.438, 22.951], [0.834, 6.999, 24.476], [6.081, 0.603, 24.053], [0.832, 2.21, 19.21], [9.58, 5.854, 24.051], [4.291, 8.731, 20.748], [2.582, 7.321, 22.659], [7.83, 8.441, 22.954], [2.582, 5.851, 24.048], [4.332, 3.456, 20.834], [0.828, 4.558, 24.418], [0.831, 3.187, 22.95], [9.525, 4.71, 20.36], [7.826, 4.56, 24.425], [2.613, -0.386, 20.286], [0.74, 8.691, 20.745], [7.832, 1.753, 24.478], [10.26, 0.099, 15.903], [6.082, 2.073, 22.663], [2.467, 8.846, 18.745], [7.833, 7.002, 24.479], [4.331, 6.999, 24.477], [7.83, 3.19, 22.952], [0.848, 5.877, 20.566], [7.841, 7.33, 19.329], [6.009, -0.348, 20.409], [9.862, 0.833, 18.644], [2.582, 2.071, 22.658], [4.329, 1.75, 24.477], [4.434, 7.317, 19.217], [7.826, -0.689, 24.427], [9.569, -0.648, 22.467], [7.722, 0.626, 20.09], [2.57, 6.411, 18.766], [0.834, 1.749, 24.476], [2.577, -0.653, 22.466], [2.656, 4.905, 20.314], [4.348, 5.992, 20.725], [2.443, 3.402, 18.957], [4.303, 2.376, 19.102], [0.552, 7.868, 17.048], [4.48, 7.938, 17.167], [2.362, -0.513, 15.878], [0.832, 8.437, 22.95], [9.58, 7.325, 22.663], [6.077, -0.65, 22.467], [0.828, -0.692, 24.42], [4.331, 3.188, 22.95], [2.578, 4.596, 22.465], [7.886, 8.712, 20.864], [4.317, 0.808, 20.508], [6.082, 5.851, 24.052], [6.075, 4.6, 22.465], [6.126, 4.683, 20.325], [5.269, 0.47, 18.097], [9.718, 3.399, 18.739], [4.332, -0.692, 24.422], [0.926, 0.705, 20.572], [6.082, 7.324, 22.663], [2.668, 1.028, 18.417], [9.569, 4.6, 22.466], [6.021, 9.401, 16.983], [9.553, -0.407, 20.3], [9.581, 2.075, 22.663], [2.582, 0.602, 24.05], [2.524, 8.18, 16.694], [4.331, 4.557, 24.421], [9.497, 6.199, 18.856], [7.898, 3.473, 20.838], [0.731, 3.377, 20.848], [0.967, 0.392, 14.427], [8.046, 4.207, 12.758], [2.397, 4.344, 13.75], [9.387, 8.748, 18.751], [9.325, 8.884, 16.522], [6.179, 8.737, 18.981], [3.153, 4.568, 16.21], [8.258, 2.85, 16.191], [0.719, 7.358, 19.175], [9.118, 2.582, 12.0], [3.743, 0.954, 16.514], [6.154, 7.383, 14.66], [7.834, -0.282, 16.912], [7.835, 5.938, 20.749], [2.453, 6.922, 15.222], [9.419, 8.433, 14.464], [8.021, 1.95, 18.226], [2.406, 2.123, 15.26], [8.159, 5.644, 15.222], [0.59, 4.012, 15.693], [0.372, 6.504, 13.276], [2.346, 6.316, 13.448], [9.216, 3.946, 15.039], [9.909, 2.325, 13.703]]}, "run_times": ["melt and quench of 2 cells with the learned potential PET-MAD, 64 runs (168 atoms): 2,177 to 7,781 s each on 4 vCPUs (AMD EPYC, Intel Xeon).", "r²SCAN relaxation, 128 runs (168 atoms): 385 to 3,536 s each on 16 vCPUs (AMD EPYC, Intel Xeon).", "HSE06 single point, 4 runs (168 atoms): 550 to 2,776 s each on 16 vCPUs (AMD EPYC, Intel Xeon)."]}